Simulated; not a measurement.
{"formula": "LiSrVF6", "space_group": "P-31c", "property": "relaxed structure and formation energy", "method": {"name": "r²SCAN+U (U = 1 eV on V)", "program": "dft", "known_error": "On oxides and halides with a U in our tests, it missed measured formation enthalpies by 0.03 eV per atom and volumes by 1% on average. Its competing phases and elements may have used any of our builds. Put on one zero, their energies agreed within 0.13 meV per atom in nine of ten, but about one magnetic run in fifty ended in another state."}, "notes": ["A learned potential took the relaxation's first steps, and DFT finished it. No distortion of lower symmetry was looked for, except any that an order of spins or orbitals brings, so the crystal may be unstable against one.", "The hull is built from a list of measured and predicted phases of these elements, in the same method. Most of those were relaxed by a learned potential and then loosely by DFT, which in a few left the potential's cell as it was.", "The energies of the metals with a U, and of O₂, F₂ and Cl₂, each have a shift that is fitted to measured formation enthalpies.", "In our tests on fluorides of Cr and Co, the method favoured the metal's higher valence by about 0.2 eV per metal atom, which bears on the energy above the hull.", "The formation energy is relative to bcc Li, fcc Sr (ferromagnetic in r²SCAN, unlike the real metal; the moments lower that metal by about 8 meV per Sr atom), V's fitted energy and F₂'s fitted energy.", "Our list of phases has no other structure of this formula, so none was compared.", "The relaxed crystal is itself among the listed phases, one from the Materials Project.", "In our tests on five chlorides and bromides, the gap in r²SCAN with a U was up to 1.5 eV too narrow. We have tested no fluoride, whose gap may be several eV too narrow.", "r²SCAN+U can choose the wrong magnetic order, or give one to a crystal that really has none."], "caution": "Some of these results are doubtful; see the notes after them.", "structure": {"cell": {"a": 5.197, "c": 10.466}, "sites": [["Li", "2c", "1/3", "2/3", 0.25], ["Sr", "2b", 0, 0, 0], ["V", "2d", "2/3", "1/3", 0.25], ["F", "12i", 0.0128, 0.3702, 0.6455]], "relaxed_in": "r²SCAN+U (U = 1 eV on V)", "before_relaxation": {"source": "a calculated one from the Materials Project", "space_group": "P-31c", "cell": {"a": 5.33, "c": 10.499}, "sites": [["Li", "2c", "1/3", "2/3", 0.25], ["Sr", "2b", 0, 0, 0], ["V", "2d", "2/3", "1/3", 0.25], ["F", "12i", 0.0146, 0.3698, 0.6446]]}}, "values": {"formation_energy_eV_per_atom": -3.557, "energy_above_hull_meV_per_atom": 10, "band_gap_eV": 1.87, "gap_is_direct": false, "least_direct_gap_eV": 1.89, "density_g_per_cm3": 3.52, "volume_Å3_per_atom": 13.6, "magnetic_order": "ferromagnetic", "kind_of_order_is_decided_in_this_method": false, "net_moment_μB_per_formula_unit": 2.0, "dimensions_of_bonding": 3, "is_polar": false, "nearest_neighbours_Å": {"V–F": 1.94, "Li–F": 2.03, "Sr–F": 2.43}, "neighbours": {"Li": "6 F at 2.03 Å [LiF₆ octahedron, angles 80 to 94°]", "Sr": "6 F at 2.43 Å [SrF₆ octahedron, angles 85 to 95°]", "V": "6 F at 1.94 Å [VF₆ octahedron, angles 84 to 93°]", "F": "1 V at 1.94 Å, 1 Li at 2.03 Å and 1 Sr at 2.43 Å"}, "shortest_distances_of_other_pairs_Å": {"Li–V": 3.0, "Li–Sr": 3.98, "Sr–V": 3.98}, "lowest_mixture_of_other_formulas": [{"formula": "Sr2VF7", "space_group": "P2_1/c", "share_of_atoms": 0.556, "formation_energy_eV_per_atom": -3.856, "structure_is_by_analogy": true}, {"formula": "Li3VF6", "space_group": "C2/c", "share_of_atoms": 0.278, "formation_energy_eV_per_atom": -3.204, "structure_is_from": "the Materials Project"}, {"formula": "LiVF4", "space_group": "P2_1/c", "share_of_atoms": 0.167, "formation_energy_eV_per_atom": -3.208, "structure_is_from": "the Materials Project"}], "energy_above_that_mixture_meV_per_atom": 10}, "notes_on_the_results": {"notes": ["The lowest orders that were compared lie within 1 meV per magnetic atom of each other, so in this method the crystal would order only below about 10 K, if at all, unless other pairs of spins couple more strongly.", "Through its 6 F, Li shares edges with 3 V, and corners with 6 Sr. Through its 6 F, Sr shares corners with 6 Li and 6 V. Through its 6 F, V shares edges with 3 Li, and corners with 6 Sr.", "The magnetic order is undecided, since the lowest states are too close to rank with confidence.", "Occupations of the d shells' natural orbitals, out of 1 for each spin, with U = 1 eV on V: V, majority 0.99 × 2, 0.20 × 2, 0.11 and minority 0.18 × 2, 0.09, 0.07 × 2.", "The electrons with a U may settle in several states, and this is the lowest that a search found in this cell.", "The band gap is indirect, from M to Γ. Both edges of the gap belong to the majority spin. The least direct gap within one spin lies at Γ."]}, "run_times": {"relaxation_and_ground_state": ["The learned potential PET-OMat, first guess at the structure, which DFT may not use (18 atoms): 9 s on 4 vCPUs (AMD EPYC).", "r²SCAN+U single point, 7 runs: from 8 s (18 atoms, 32 k-points, light settings) to 32 s (18 atoms, 48 k-points, spin-polarised) on 4 vCPUs (Intel Xeon), summing to 2.2 min.", "r²SCAN+U single point, 5 runs (spin-polarised): from 7 s to 22 s (both of those: 18 atoms, 196 k-points) on 16 vCPUs, summing to 83 s.", "r²SCAN+U search for the lowest filling of the orbitals, 2 runs (18 atoms, 12 k-points, spin-polarised, light settings): 17 s to 2.1 min each on 4 vCPUs (Intel Xeon).", "r²SCAN+U relaxation (18 atoms, 48 k-points, spin-polarised, 6 steps): 14 s on 16 vCPUs (Intel Xeon).", "r²SCAN+U single point with band energies, 2 runs (18 atoms, 196 k-points, spin-polarised): 5 s (bands at 9 k-points) and 7 s (bands at 37 k-points) on 16 vCPUs (AMD EPYC).", "Together these used 48 vCPU-minutes."]}}